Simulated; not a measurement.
{"formula": "CaMg2(SO4)3", "space_group": "P6_3/m", "property": "point defect", "of": {"defect": "O vacancy", "site": ["O", "12i", 0.1442, 0.7052, 0.5854]}, "method": {"name": "r²SCAN supercell at one k-point, searched from several starting structures in PBEsol, corrected for its size, and set against HSE06's band edges", "program": "VASP 6.6.1, with our DFT code for the band edges and the permittivity, and pydefect 0.10.1 for the correction", "known_error": "Seven anion vacancies' levels were 0.6 eV from measured ones on average; formation energies were 0.5 eV off for Schottky and Frenkel pairs, nearly all in halides, and a like calculation of neutral oxygen vacancies was 0.8 eV off."}, "notes": ["Only the nearest neighbours are listed, so longer bonds may be left out.", "The remaining notes are on the crystal's structure and ground state.", "The gap in r²SCAN is typically 20 to 30% too narrow, by our tests."], "caution": "Some of these results are doubtful; see the notes after them.", "values": {"stable_charges": null, "transition_levels": null, "formation_energy_with_fermi_level_at_valence_band_top_eV": null, "formation_energy_with_fermi_level_in_mid_gap_eV": null}, "structure": {"cell": {"a": 8.323, "c": 7.381}, "sites": [["Ca", "2b", 0, 0, 0], ["Mg", "4f", "1/3", "2/3", 0.0484], ["S", "6h", 0.3624, 0.033, 0.25], ["O", "6h", 0.0441, 0.203, 0.25], ["O", "6h", 0.1254, 0.5235, 0.25], ["O", "12i", 0.1442, 0.7052, 0.5854]], "relaxed_in": "r²SCAN", "starting_structure": "a calculated one from the Materials Project"}, "ground_state": {"method": "r²SCAN", "program": "our DFT code", "energy_above_hull_meV_per_atom": 6, "magnetic_order": "none"}, "notes_on_the_results": {"notes": ["Charges from +2 to 0 were calculated, in a supercell of 108 atoms whose images lie 11.1 Å apart. There, at one mean-value k-point, away from Γ, VASP relaxed eight defect structures with PBEsol, and then, with r²SCAN, the best at each charge that the defect held. A relaxation stops, often at its first step in the second functional, once it is predicted to gain under 4 meV more in the first or 8 meV in the second, and that gain is counted. One that runs out of steps may have up to 50 meV left. The size correction (after Kumagai and Oba) uses a static permittivity of 5.8 to 6.7 by axis. Of two sites it is on the one that is lowest at a charge of +2, by 0.35 eV in PBEsol. Its other charges were started only there, and on another site its levels may differ.", "The band edges are HSE06's, by our DFT code, 7.8 eV apart. Aligned by the mean electrostatic potential, HSE06's valence-band top lies 0.85 eV below r²SCAN's, and its conduction-band bottom 0.38 eV above r²SCAN's, whose gap is 6.61 eV with the supercell's settings. Unless it is said below, a deep level stays put while those edges move, so its depth changes by that edge's shift.", "The defect's levels aren't settled, since the perfect crystal itself gains by the distortion that the defect sets off.", "What follows is what came out all the same, and none of it is settled. Started from the distortion around one of the defect's states, the perfect supercell falls by 0.30 eV in PBEsol, and each state's energy may hold a gain of that kind. As the Fermi level rises through the gap, the defect's charge goes from +2 to +1, then 0. (+2/+1) lies 1.77 eV above the valence-band top and 6.07 eV below the conduction-band bottom. (+1/0) lies 1.86 eV above the valence-band top and 5.98 eV below the conduction-band bottom.", "At a charge of +2, one S atom nearby moves 1.3 Å away from the site, and then has 3 O at 1.43 Å. At a charge of +1, with one unpaired electron and 96% of the atoms' spin on one S and three O, its nearest S (at first 1.47 Å away) moves about 0.15 Å inwards. At a charge of 0, its nearest S (at first 1.47 Å away) moves about 0.3 Å inwards.", "Formation energy, not settled: 0.40 eV with the Fermi level in mid-gap (−3.23 eV at the valence-band top and 0.40 eV at the conduction-band bottom), under the conditions of growth that favour the defect most, with a chemical potential, counted from the element at 0 K, of −2.26 eV for O, in equilibrium with elemental S, solid MgSO₄ from the Materials Project and solid MgO from the Materials Project. Under the conditions that favour it least, it costs 1.16 eV more. Where the energy is below zero, the defect would form until it had moved the Fermi level. These energies put the crystal 6 meV per atom above its competing phases of other formulas, which is within the functional's error, so it is taken as level with them, which narrows the chemical potentials' range or fixes them.", "At a charge of +1 the defect can capture an electron from the conduction-band bottom, which frees 5.98 eV. Its luminescence isn't settled, since its levels aren't, so these numbers are only for information. The atoms then move, by 4.0 amu^½ Å in mass-weighted distance, and give 2.21 eV to phonons, so the emission peaks at 3.77 eV. Of that relaxation, 0.45 eV is the correction for the cell's size, mostly for the ions' polarisation beyond it. The motion and its forces are only those within the cell. By the forces that set off that motion, the phonons' mean energy is 86 meV, and so the Huang–Rhys factor is 26. That makes the band 1.03 eV wide at half its height in the cold, and 1.06 eV at 300 K. The two states' parabolas cross 1.6 eV up, which is the classical barrier to capture without light. Any error in HSE06's gap passes into these energies.", "It didn't settle on every site, so a lower one may have been missed. No run was made at a negative charge, since the search stops where PBEsol shows no level of the defect's own for more electrons, so such a state isn't ruled out."]}, "run_times": {"this_property": ["Our DFT code, r²SCAN single point (36 atoms, 3×3×3 k-mesh): 6 s on 4 vCPUs (AMD EPYC).", "Our DFT code, HSE06 single point with band energies (36 atoms, 3×3×3 k-mesh, bands at 1 k-point): 85 s on 16 vCPUs (AMD EPYC).", "Our DFT code, r²SCAN single point with band energies (36 atoms, 4×4×4 k-mesh, bands at 4 k-points): 7 s on 16 vCPUs (AMD EPYC).", "Our DFT code, r²SCAN DFPT Γ-point phonons, permittivity and Born charges with their ground state (36 atoms, 3×3×3 k-mesh, further k-points of its own for the field's response): 94 s on 16 vCPUs (AMD EPYC).", "pydefect, finite-size charge corrections, 8 runs: 2 to 3 s each on 4 vCPUs, summing to 21 s.", "Its runs, timed or not, include those on the perfect crystal, and any on an element, but not those behind its hull of competing phases."]}}